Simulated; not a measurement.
{"molecule": "ZrCl2(NMe2)2", "what": "The cross section and rate for the ionisation of dichlorobis(dimethylamido)zirconium by electrons, with its polarisability, in the gas", "formula": "C4H12Cl2N2Zr", "ligands": {"NMe2": "dimethylamido"}, "about": "Each species is calculated as one molecule in vacuum, in its lowest form found. Molecules are chosen to fill series, and some have never been made.", "series": ["The ions of MCl2(NMe2)2, in the gas", "The ions of Zr(NMe2)2X2, in the gas", "The ions of ZrCl2X2, in the gas", "The ions of ZrClₙ(NMe2)2, in the gas", "The ions of ZrCl₄₋ₙ(NMe2)ₙ, in the gas", "The ions of ZrCl2(NMe2)ₙ, in the gas"], "method": {"structure": "The lowest form found of the neutral, a singlet, from starts that the learned potential OrbMol-v2 proposed. It was relaxed in ωB97X-D3(BJ), in PySCF.", "cross_section": "The binary-encounter-Bethe (BEB) model of Kim and Rudd (Phys. Rev. A 50, 3954), a formula with no fitted constant, on the binding and kinetic energies of Hartree–Fock orbitals from PySCF 2.15.1. Those are in def2-TZVP. The level with the largest share (99%) of the orbital that ωB97X-D3(BJ)'s ion lacks is moved to ωB97M-V's vertical ionisation energy, as is any that lies above that, and the others keep Hartree–Fock's energies, which are often too deep. The rates depend strongly on those levels, so they're rougher than the peak. It's the total over all the ions that a collision gives, but leaves out excitation followed by autoionisation. Orbitals of like energies are listed together. Atoms beyond Ne have that basis uncontracted, and SBKJC core potentials, after Huo and Kim (Chem. Phys. Lett. 319, 576). Ionisation from those cores is left out.", "on_G₀W₀'s_levels": "The same sum, on ωB97X-D3(BJ)'s orbitals in that basis, with their binding energies from PySCF's G₀W₀ (density-fitted, by analytic continuation), and with no level moved. Each estimates a band of the photoelectron spectrum, without spin–orbit coupling, though beyond about 20 eV a real band often breaks up into satellites. Levels that DFT puts deeper than 40 eV only keep DFT's energies, and are marked so. A level's make-up is Löwdin's, in the free atoms' orbitals.", "dipole_and_polarisability": "ωB97M-V without its VV10 term, in PySCF, with all electrons in x2c-TZVPPall and diffuse functions. The polarisability is the electronic part alone, from the dipole in small static fields."}, "checks_against_measurements": ["On 1 measured peak cross section of a transition metal's compound, BEB on Hartree–Fock's levels is off by 0.30 Å² (2.0%), but that is too few to judge. BEB on G₀W₀'s levels is off by 9.7%.", "The rates, and the cross sections away from the peak, aren't checked.", "On 23 measured first photoelectron bands of transition metals' compounds (mostly closed shells), G₀W₀ is off by a mean of 0.25 eV (2.6%) and at most 0.7 eV, which passes the limit of 5% that was set beforehand. Their deeper levels aren't checked.", "On 16 measured polarisabilities (of hydrides, halides, three metallocenes and OsO4), ωB97M-V is off by a mean of 0.31 Å³ (3.6%), which passes the limit of 6% that was set beforehand, as do its trends. It had no case like this one, so this counts as unchecked."], "vertical_ionisation_energy_eV": {"ωB97M-V": 8.56, "PBE0-D3(BJ)": 8.38, "r²SCAN-D4": 8.15, "B2GP-PLYP-D3(BJ)": 8.56}, "Hartree–Fock_orbitals_[binding_eV,kinetic_eV,electrons]": [[9.9, 39.1, 2, "moved to the ionisation energy"], [10.1, 39.3, 2], [12.1, 24.8, 4], [12.4, 22.9, 2], [12.4, 29.3, 2], [12.9, 33.8, 2], [13.2, 28.0, 2], [13.3, 32.5, 2], [13.6, 28.4, 2], [14.5, 33.0, 4], [15.2, 27.5, 4], [16.8, 33.9, 4], [17.3, 27.7, 6], [17.7, 28.5, 2], [22.8, 40.3, 4], [26.4, 36.9, 4], [28.5, 15.8, 4], [32.4, 47.5, 4], [42.4, 40.3, 6], [69.7, 27.7, 2], [306.6, 436.0, 8], [423.2, 601.9, 4]], "BEB_cross_section_Å²": {"10 eV": 0.245, "12 eV": 0.802, "15 eV": 3.12, "20 eV": 8.55, "30 eV": 16.5, "50 eV": 23.3, "70 eV": 24.8, "100 eV": 24.2, "200 eV": 19.3, "500 eV": 11.3, "1000 eV": 6.86}, "its_peak": {"eV": 76, "Å²": 24.9}, "BEB_rate_coefficient_for_Maxwellian_electrons_m³_per_s": {"kT = 2 eV": {"value": 5.7e-16, "with_the_methods'_highest_and_lowest_ionisation_energies": [5.7e-16, 6.6e-16]}, "kT = 3 eV": {"value": 4.6e-15, "with_the_methods'_highest_and_lowest_ionisation_energies": [4.6e-15, 4.9e-15]}, "kT = 5 eV": {"value": 3.1e-14, "with_the_methods'_highest_and_lowest_ionisation_energies": [3.1e-14, 3.2e-14]}, "kT = 10 eV": {"value": 1.7e-13, "with_the_methods'_highest_and_lowest_ionisation_energies": [1.7e-13, 1.7e-13]}}, "on_G₀W₀'s_levels": {"G₀W₀_levels_[binding_eV,kinetic_eV,electrons,make-up]": [[8.9, 40.0, 2, "61% N 2p"], [9.1, 40.3, 2, "62% N 2p"], [11.1, 24.3, 2, "93% Cl 3p"], [11.1, 27.4, 2, "80% Cl 3p"], [11.4, 33.0, 2, "50% Cl 3p, 22% N 2p"], [11.5, 23.5, 2, "83% Cl 3p"], [11.9, 29.9, 4, "58% Cl 3p"], [12.1, 32.9, 2, "44% Cl 3p"], [12.4, 29.2, 2, "62% Cl 3p"], [13.6, 33.3, 4, "51% C 2p, 32% H 1s"], [14.3, 28.1, 4, "59% C 2p, 37% H 1s"], [15.5, 34.7, 4, "48% C 2p, 28% N 2p"], [15.9, 28.2, 6, "50% C 2p, 24% H 1s"], [16.3, 28.5, 2, "48% C 2p, 23% H 1s"], [20.3, 41.3, 4, "32% H 1s, 23% C 2s"], [23.3, 38.1, 4, "47% C 2s, 31% H 1s"], [23.6, 15.8, 4, "90% Cl 3s"], [27.5, 48.1, 4, "41% N 2s, 26% C 2s"], [37.1, 40.1, 6, "95% Zr 4p"], [61.1, 27.8, 2, "96% Zr 4s", "DFT's"], [280.6, 435.5, 8, "99% C 1s", "DFT's"], [392.1, 601.4, 4, "100% N 1s", "DFT's"]], "BEB_cross_section_Å²": {"10 eV": 0.283, "12 eV": 1.21, "15 eV": 4.57, "20 eV": 11.0, "30 eV": 20.0, "50 eV": 27.1, "70 eV": 28.5, "100 eV": 27.6, "200 eV": 21.7, "500 eV": 12.6, "1000 eV": 7.59}, "its_peak": {"eV": 72, "Å²": 28.5}, "BEB_rate_coefficient_for_Maxwellian_electrons_m³_per_s": {"kT = 2 eV": 7.8e-16, "kT = 3 eV": 6.2e-15, "kT = 5 eV": 4e-14, "kT = 10 eV": 2e-13}, "agreement": "Its first level, at 8.93 eV, is 4% above ωB97M-V's vertical ionisation energy. Its peak is 15% above that on Hartree–Fock's levels, and its rate at kT = 3 eV is 35% above theirs."}, "in_ωB97M-V": {"dipole_moment_D": 4.0, "mean_polarisability_Å³": 21.0}, "atoms_in_ωB97X-D3(BJ)_Å": "Zr 0.000 0.000 0.000; Cl -0.440 2.147 -0.945; Cl -1.694 -0.737 1.492; C 2.220 -0.408 2.232; N 1.769 -0.012 0.913; C 2.809 0.541 0.058; H 2.644 0.450 2.785; H 2.999 -1.191 2.169; H 1.377 -0.809 2.814; H 2.392 0.824 -0.928; H 3.617 -0.191 -0.127; H 3.254 1.455 0.491; C -1.102 -1.363 -2.248; N 0.153 -1.288 -1.514; C 1.203 -2.129 -2.044; H -1.521 -2.386 -2.238; H -0.984 -1.035 -3.297; H -1.862 -0.700 -1.790; H 2.117 -2.018 -1.442; H 0.911 -3.196 -2.027; H 1.444 -1.863 -3.091", "run_times": ["ωB97X-D3(BJ) relaxations of a neutral species, with its vibrations, and its single points in four functionals and with spin–orbit coupling, and its ions at that structure, its Hartree–Fock orbitals and its dipole in small fields, in PySCF (21 atoms): 1,173 s on 16 vCPUs (AMD EPYC).", "ωB97X-D3(BJ) single points of a neutral and its cation, with the neutral's Hartree–Fock orbitals and G0W0 levels, in PySCF (21 atoms): 222 s on 16 vCPUs (Intel Xeon)."]}